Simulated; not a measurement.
{"formula": "Li3Y3MnS8", "space_group": "R-3m", "property": "effective masses", "method": {"name": "r²SCAN without spin–orbit coupling or phonons, as the bare bands' conductivity masses, averaged over each edge's carriers at 300 K", "program": "The DFT code and BoltzTraP2 26.3.1", "known_error": "We have no test on magnets, whose masses depend strongly on the functional."}, "notes": ["A carrier's mass is the harmonic mean over directions.", "The distance to the next band is the least at one k-point, among the states within 0.1 eV of the edge.", "The masses are averaged over magnetic domains.", "The moments are held in their order, which a real crystal may have lost at 300 K. Another order, even of nearly the same energy, can halve or double a heavy mass.", "The remaining notes are on the crystal's structure and ground state.", "r²SCAN can choose the wrong magnetic order, or give one to a crystal that really has none."], "caution": "The crystal's structure or ground state is in some doubt; see the notes after the results.", "structure": {"cell": {"a": 7.656, "c": 18.328}, "sites": [["Li", "9d", 0.5, 0, 0.5], ["Y", "9e", 0.5, 0, 0], ["Mn", "3a", 0, 0, 0], ["S", "6c", 0, 0, 0.2495], ["S", "18h", 0.1484, 0.8516, 0.0775]], "relaxed_in": "r²SCAN", "starting_structure": "a calculated one from the Alexandria database"}, "values": {"electron_mass_mₑ": 0.94, "electron_masses_by_direction_mₑ": {"in the ab plane": 0.86, "along c": 1.1}, "electron_density_of_states_mass_mₑ": 0.92, "effective_density_of_conduction_states_at_300_K_per_cm3": 2.2e+19, "distance_to_the_next_conduction_band_of_its_spin_eV": 0.33, "hole_mass_mₑ": 1.2, "hole_masses_by_direction_mₑ": {"in the ab plane": 2.0, "along c": 0.62}, "hole_density_of_states_mass_mₑ": 3.4, "effective_density_of_valence_states_at_300_K_per_cm3": 1.6e+20, "distance_to_the_next_valence_band_of_its_spin_eV": 0.0}, "ground_state": {"method": "r²SCAN", "program": "dft", "energy_above_hull_meV_per_atom": 48, "magnetic_order": "antiferromagnetic"}, "notes_on_the_results": {"notes": ["The magnetic cell is twice as large as the crystal's primitive cell. That folds the bands, so the next band can be the same one, brought from another wavevector.", "The remaining notes are on the crystal's structure and ground state.", "Without a U, the gap in r²SCAN of a compound with moments on an open d shell can be several times too narrow."]}, "run_times": {"this_property": ["r²SCAN single point with band energies, 7 runs (30 atoms, 64 k-points, spin-polarised): from 49 s (bands at 1 k-point) to 3.9 min (bands at 320 k-points) on 16 vCPUs (Intel Xeon), summing to 16 min.", "BoltzTraP2, band interpolation and Boltzmann transport (30 atoms, 16 bands, 751 irreducible k-points): 17 s on 4 vCPUs (AMD EPYC).", "Together these used 4.3 vCPU-hours."]}}